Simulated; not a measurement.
{"material": "AlN with Zr on 6.25% of the cation sites and compensating vacancies on 2.08% of the cation sites, as a (0001) film at +2% biaxial strain", "wanted": "its permittivity, stiffness and piezoelectric constants", "series": ["AlN with 3 X on cation sites and 1 cation vacancy, in a cell of 48 formula units, as a film at +2% strain: the element X changes", "AlN with 3 Zr on cation sites and 1 cation vacancy, in a cell of 48 formula units, as a film: the strain changes"], "method": "Plane-wave PAW DFT in our DFT code, at 0 K, in a neutral periodic cell of 48 formula units, Al44Zr3N48, with a smooth cutoff centred at 570 eV (510 in HSE06). Structures were searched with the learned potential PET-MAD, and relaxed on the forces of r²SCAN+rVV10. The cations are in one fixed quasi-random arrangement. Vacancies and guest anions are on the lowest sites that a search of the stress-free phase found. The film is a bulk cell with no surfaces, whose plane is held at this strain from the same composition's stress-free wurtzite phase (positive is tensile). Its height is free. Values in r²SCAN, PBEsol and LDA are each relaxed again in that functional, on its own lattice. Gaps are between the last filled and the first empty level on four k-points that include Γ, after a search for lower electronic states, and HSE06's are on the r²SCAN+rVV10 structures. Optical permittivities and Born charges are by perturbation theory, on k-points that our DFT code refines. The ions' harmonic response, the stiffness and the Berry phases are by finite differences on the k-point (¼, ¼, ¼).", "definitions": "Permittivities are relative and at fixed strain, stiffnesses are at fixed field, and piezoelectric constants are the proper ones. All are those of one domain, with no part from moving walls, hopping defects or a change of phase. Axis 3 is c, from a cation to the anion that it bonds along c, and the tensors are averaged about it. d33f = e33/C33 and e31f = e31 − e33·C13/C33 are a clamped film's, kt² = e33²/(e33² + ε₀·ε33·C33), and the sound speed is the longitudinal one at open circuit. Stiffnesses are the slopes of the stress in the strained state, and C13 is that of σ3. The effective polar frequency is that at which one vibration with all the Born charges' strength would give the ions' part of the permittivity. The shifts are means along axis 3, for a field or a strain along it, and linearity is tested only there. Coordinations are Hoppe's effective ones.", "known_errors": ["Mean errors of r²SCAN+rVV10 against measurements at room temperature, with marks that were set beforehand: undoped wurtzites' stiffness, 5% on 15 values (mark 10%); undoped wurtzites' piezoelectric constants, 17% on 6 values (mark 20%); undoped wurtzites' static permittivity, 8% on 5 values (mark 15%); AlScN's stiffness, 5% on 14 values (mark 10%) and 8% on 6 changes with doping (mark 50%); AlScN's piezoelectric constants e, 10% on 11 values (mark 20%) and 22% on 2 changes with doping (mark 50%); AlScN's piezoelectric constants d, 13% on 7 values (mark 30%); d33 in wurtzite alloys other than AlScN, 57% on 4 values (mark 30%), which misses; their gain in d33, 37% on 6 changes with doping (mark 50%); AlN alloys' coupling, 36% on 7 values (mark 30%) and 65% on 2 changes with doping (mark 50%), which misses; AlN alloys' sound speed, 6% on 5 values (mark 7%) and 20% on 3 changes with doping (mark 50%); AlN alloys' static permittivity, 19% on 8 values (mark 20%); wurtzites' optical permittivity, 12% on 11 values (mark 10%) and 37% on 5 changes with doping (mark 50%), which misses.", "For AlN and its alloys alone, the sizes were off by these amounts: static permittivity −35 to +15% (9 values); constants e −13 to +24% (14 values); constants d −22 to +28% (9 values); coupling −4 to +94% (7 values); stiffness −16 to +14% (19 values); optical permittivity −6 to −3% (3 values).", "Most alloys' measured values are films' or resonators', and laboratories differ by up to about half, so that error may not all be the method's. Strained films, GaN's piezoelectric constants and hosts other than AlN, GaN and ZnO weren't checked against measurements.", "Against denser k-meshes, in three alloys, the semilocal permittivities, stiffnesses and e33 moved by 0.2% at most, and the shears' e by under 2%.", "In 8 polar cells VASP, along our DFT code's patterns of shifts, differed on average by 12.6% in the ions' part of ε33, 1.2% in e33 and 0.3% in C33.", "In 12 nitride alloys, the standard deviation between two or three quasi-random arrangements was 0 to 8% in e33, 1 to 12% in d33f and 0 to 5% in ε33."], "phases": {"wurtzite": {"static_permittivity_33": {"r²SCAN+rVV10": 12.12, "r²SCAN": 12.11, "PBEsol": 13.15, "LDA": 12.87}, "static_permittivity_11": {"r²SCAN+rVV10": 8.69, "r²SCAN": 8.72, "PBEsol": 9.22, "LDA": 9.01}, "optical_permittivity_33": {"r²SCAN+rVV10": 4.7, "r²SCAN": 4.67, "PBEsol": 5.14, "LDA": 5.04}, "optical_permittivity_11": {"r²SCAN+rVV10": 4.5, "r²SCAN": 4.48, "PBEsol": 4.89, "LDA": 4.8}, "e33_C_per_m2": {"r²SCAN+rVV10": 2.47, "r²SCAN": 2.42, "PBEsol": 2.63, "LDA": 2.71}, "e31_C_per_m2": {"r²SCAN+rVV10": -0.51, "r²SCAN": -0.48, "PBEsol": -0.55, "LDA": -0.59}, "e15_C_per_m2": {"r²SCAN+rVV10": -0.15, "r²SCAN": -0.13, "PBEsol": -0.17, "LDA": -0.19}, "d33f_pm_per_V": {"r²SCAN+rVV10": 9.32, "r²SCAN": 9.05, "PBEsol": 11.1, "LDA": 10.99}, "e31f_C_per_m2": {"r²SCAN+rVV10": -1.53, "r²SCAN": -1.45, "PBEsol": -1.77, "LDA": -1.86}, "thickness_coupling_kt2_percent": {"r²SCAN+rVV10": 17.7, "r²SCAN": 16.9, "PBEsol": 20.0, "LDA": 20.7}, "C33_GPa": {"r²SCAN+rVV10": 266, "r²SCAN": 267, "PBEsol": 237, "LDA": 247}, "C11_GPa": {"r²SCAN+rVV10": 338, "r²SCAN": 337, "PBEsol": 315, "LDA": 330}, "C12_GPa": {"r²SCAN+rVV10": 118, "r²SCAN": 115, "PBEsol": 116, "LDA": 123}, "C13_GPa": {"r²SCAN+rVV10": 110, "r²SCAN": 108, "PBEsol": 110, "LDA": 116}, "C44_GPa": {"r²SCAN+rVV10": 122, "r²SCAN": 122, "PBEsol": 113, "LDA": 117}, "sound_speed_along_c_km_per_s": {"r²SCAN+rVV10": 9.77, "r²SCAN": 9.77, "PBEsol": 9.38, "LDA": 9.5}, "gap_eV": {"r²SCAN+rVV10": 2.9, "r²SCAN": 2.91, "PBEsol": 2.49, "LDA": 2.47, "HSE06": 3.75}, "lattice_constants_A": {"r²SCAN+rVV10": [3.212, 4.883], "r²SCAN": [3.216, 4.893], "PBEsol": [3.221, 4.879], "LDA": [3.196, 4.838]}, "what_explains_them_in_r²SCAN+rVV10": {"c_over_a": 1.52, "mean_u": 0.3946, "least_and_most_buckling_of_a_column_A": [0.28, 0.58], "volume_per_cation_site_A3": 21.81, "density_g_per_cm3": 3.383, "by_element": {"Al": {"coordination": 4.0, "bond_A": 1.91, "bader_charge_e": 2.5, "born_charge_11_33_e": [2.57, 2.77], "shift_against_N_pm_per_MV_per_cm": 0.28, "shift_against_N_pm_per_percent_of_strain": 1.25}, "Zr": {"coordination": 4.0, "bond_A": 2.078, "bader_charge_e": 2.33, "born_charge_11_33_e": [3.7, 4.32], "shift_against_N_pm_per_MV_per_cm": 0.64, "shift_against_N_pm_per_percent_of_strain": 2.19}, "N": {"coordination": 3.9, "bond_A": 1.916, "bader_charge_e": -2.43, "born_charge_11_33_e": [-2.59, -2.81]}}, "mean_stress_in_the_plane_GPa": 8.0, "vacancies'_and_guest_anions'_sites": [{"what": "cation vacancy", "bonded_sites": ["N", "N", "N", "N"], "nearest_dopant_A": 3.1}], "effective_polar_frequency_11_33_per_cm": [623, 506], "ions'_part_of_the_permittivity_33": {"linear": 7.43, "between fields of ±1 MV/cm": 7.42}, "with_the_ions_clamped": {"e33_C_per_m2": -0.31, "C33_GPa": 407}, "ions'_part_of_e33_C_per_m2": {"linear": 2.78, "between strains of ±0.5%": 2.78}}}}, "changes": {"from": "AlN with Zr on 6.25% of the cation sites and compensating vacancies on 2.08% of the cation sites, as a (0001) film at 0% biaxial strain", "the wurtzite phase's static permittivity along c": {"r²SCAN+rVV10": 0.45, "r²SCAN": 0.4, "PBEsol": 0.57, "LDA": 0.62, "methods_agree_on_the_sign": "yes"}, "the wurtzite phase's e33, in C/m²": {"r²SCAN+rVV10": 0.38, "r²SCAN": 0.36, "PBEsol": 0.43, "LDA": 0.47, "methods_agree_on_the_sign": "yes"}, "the wurtzite phase's d33 with its plane clamped, in pm/V": {"r²SCAN+rVV10": 2.79, "r²SCAN": 2.58, "PBEsol": 3.52, "LDA": 3.62, "methods_agree_on_the_sign": "yes"}, "the wurtzite phase's thickness coupling kt², in %": {"r²SCAN+rVV10": 6.0, "r²SCAN": 5.5, "PBEsol": 7.0, "LDA": 7.5, "methods_agree_on_the_sign": "yes"}, "the wurtzite phase's C33, in GPa": {"r²SCAN+rVV10": -53, "r²SCAN": -51, "PBEsol": -53, "LDA": -58, "methods_agree_on_the_sign": "yes"}}, "r²SCAN+rVV10_structure_of_the_wurtzite_phase": {"cell_A": [[9.636, 0.0, 0.0], [0.0, 11.127, 0.0], [0.0, 0.0, 9.766]], "fractional_positions": {"Al": "0.0012 0.0033 0.0014; 0.1638 0.2536 0.0002; 0.0011 0.1667 0.2511; 0.1641 0.4182 0.2500; 0.9954 0.0005 0.5019; 0.1631 0.2564 0.5030; 0.9993 0.1684 0.7528; 0.1620 0.4199 0.7562; 0.9959 0.4987 0.0009; 0.1657 0.7473 0.0007; 0.0037 0.6651 0.2521; 0.1599 0.9124 0.2449; 0.9986 0.4988 0.5018; 0.1620 0.7454 0.5024; 0.9999 0.6658 0.7502; 0.1624 0.9157 0.7561; 0.3304 0.0008 0.0055; 0.4993 0.2484 0.0039; 0.3297 0.1720 0.2454; 0.4972 0.4108 0.2550; 0.5031 0.2491 0.4988; 0.3304 0.1653 0.7580; 0.3313 0.4996 0.0045; 0.4928 0.7563 0.9935; 0.3287 0.6672 0.2522; 0.5030 0.9161 0.2458; 0.3284 0.5023 0.4981; 0.5066 0.7442 0.5028; 0.3293 0.6708 0.7507; 0.5024 0.9160 0.7542; 0.6683 0.0006 0.0000; 0.8353 0.2516 0.0000; 0.6684 0.1651 0.2494; 0.8362 0.4089 0.2489; 0.6726 0.9989 0.5013; 0.8342 0.2492 0.5019; 0.6700 0.1617 0.7531; 0.8391 0.4179 0.7582; 0.8424 0.7584 0.9946; 0.8373 0.9191 0.2507; 0.6746 0.5024 0.4873; 0.8322 0.7495 0.5016; 0.6733 0.6695 0.7666; 0.8358 0.9177 0.7511", "Zr": "0.3317 0.9992 0.4878; 0.5036 0.4182 0.7464; 0.6679 0.6569 0.2069", "N": "0.0012 0.0022 0.1958; 0.1644 0.2525 0.1954; 0.0024 0.1658 0.4471; 0.1646 0.4188 0.4446; 0.0015 0.0015 0.6958; 0.1677 0.2520 0.6982; 0.0029 0.1648 0.9460; 0.1662 0.4198 0.9496; 0.9987 0.5009 0.1973; 0.1661 0.7477 0.1953; 0.9981 0.6647 0.4469; 0.1516 0.9085 0.4408; 0.0019 0.5016 0.6946; 0.1647 0.7532 0.6959; 0.0017 0.6673 0.9437; 0.1665 0.9155 0.9509; 0.3307 0.0007 0.2078; 0.4992 0.2458 0.1991; 0.3307 0.1802 0.4415; 0.4978 0.4163 0.4586; 0.3307 0.9979 0.7008; 0.4999 0.2332 0.6925; 0.3296 0.1639 0.9518; 0.4755 0.4042 0.9454; 0.3335 0.5006 0.2014; 0.4822 0.7559 0.1894; 0.3332 0.6695 0.4470; 0.5135 0.9095 0.4421; 0.3198 0.5086 0.6919; 0.5012 0.7495 0.6996; 0.3312 0.6668 0.9443; 0.4959 0.9231 0.9478; 0.6683 0.9978 0.1948; 0.8353 0.2439 0.1964; 0.6672 0.1642 0.4447; 0.8393 0.4117 0.4462; 0.6679 0.9969 0.6959; 0.8319 0.2478 0.6952; 0.6661 0.1658 0.9472; 0.8540 0.4053 0.9426; 0.6658 0.4809 0.2264; 0.8524 0.7578 0.1909; 0.6697 0.6694 0.4402; 0.8345 0.9167 0.4456; 0.6843 0.5108 0.6905; 0.8357 0.7529 0.6980; 0.6679 0.6917 0.9605; 0.8375 0.9235 0.9443"}}, "run_times": ["one phase's search with PET-MAD, and its r²SCAN+rVV10 relaxations in our DFT code, 2 runs (95 atoms): 582 to 1,042 s each on 4 vCPUs (AMD EPYC).", "one phase's r²SCAN+rVV10 relaxations in our DFT code as a clamped film, with starts and steps from PET-MAD (95 atoms): 189 s on 8 vCPUs (Intel Xeon).", "r²SCAN+rVV10 relaxations and responses to fields and strains, for 1 phase, in our DFT code (95 atoms): 600 s on 16 vCPUs (AMD EPYC).", "the phases relaxed again in r²SCAN, in our DFT code, with steps from PET-MAD (95 atoms): 94 s on 8 vCPUs (Intel Xeon).", "r²SCAN relaxations and responses to fields and strains, for 1 phase, in our DFT code (95 atoms): 387 s on 16 vCPUs (AMD EPYC).", "the phases relaxed again in PBEsol, in our DFT code, with steps from PET-MAD (95 atoms): 97 s on 8 vCPUs (Intel Xeon).", "PBEsol relaxations and responses to fields and strains, for 1 phase, in our DFT code (95 atoms): 933 s on 16 vCPUs (Intel Xeon).", "the phases relaxed again in LDA, in our DFT code, with steps from PET-MAD (95 atoms): 98 s on 8 vCPUs (Intel Xeon).", "LDA relaxations and responses to fields and strains, for 1 phase, in our DFT code (95 atoms): 1,042 s on 16 vCPUs (Intel Xeon).", "HSE06 single points in our DFT code, with a search for lower electronic states (95 atoms): 184 s on 16 vCPUs (Intel Xeon)."]}